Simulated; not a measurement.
{"material": "TaPt₃ on GaN(10-10)", "family": "contacts to nitride semiconductors", "design": {"semiconductor": "GaN", "face": "(10-10)", "contact": "TaPt3"}, "name": "TaPt₃ on GaN(10-10)", "semiconductor": "GaN", "semiconductor_face": "(10-10)", "contact": "TaPt3", "contact_structure": "relaxed from COD 1523695", "contact_space_group": "P2_1/m", "spin": "none, so any magnetic order is left out", "terminating_element": null, "segregated_element": null, "method": "Periodic cells of alternating semiconductor and contact, each with two interfaces and its own orientation of the contact, which takes the strain. The learned potential PET-MAD chose each cell's endings and arrangement. Our DFT code then relaxed all but the semiconductor's middle in r²SCAN (PAW, 480 eV). A barrier joins r²SCAN's Fermi level to the bulk's HSE06 band edges through the electrostatic potential in that middle, with spin–orbit coupling in the valence edge. It and the interface energy are means of the cell's two interfaces. The interface energy is against the bulk semiconductor and the strained contact, whose strain energy is the learned potential's, at the chemical potentials given, which are in the middle of any range that is left free, and against the pure element for any added atoms. That with no reservoir has each cell at the potentials that favour it least, of those that the two crystals allow. A relaxation has settled once its forces are under 0.12 eV/Å and the next step promises under 0.03 eV, or once they are under 0.35 eV/Å and two steps have gained under 0.03 eV.", "check_against_measurements": {"summary": "This method failed its comparison with measurements on such contacts. Against published electron barriers of 13 contacts on GaN and AlN, it was 1.16 eV off (root mean square), though studies of n-type and p-type layers differ by more than that among themselves. Within one study, the difference between two contacts was 1.00 eV off, which is worse than the 0.42 eV of predicting none. AlGaN₂, BN, most compounds and interface energies are unchecked. That comparison came before the search was made to favour stoichiometric faces, and a rerun of most of its cases was still worse than predicting none. The calculated gaps of GaN and AlN are 3.15 and 5.61 eV, against a measured 3.43 (Liu et al., MRS Proceedings) and 6.02 (Physical Review B 82, 075208, 2010). So these values are this method's, and aren't known to be a real contact's.", "properties": {}}, "notes": ["every interface is clean and at 0 K; the search lets the outer 3 to 4 Å of each crystal mix, which for a reactive metal can take up most or all of the contact, as that may be only 11 Å thick", "the search is short and can miss the lowest arrangement, and the barriers have no image lowering or band bending", "the k-mesh is shifted to leave out the zone's centre, so states at a band's very edge aren't sampled; a negative barrier means that the Fermi level lies in the band, and its size is rough", "VASP supplied the band edges' small steps from the k-mesh to the true extrema, and the spin–orbit shift", "in choosing the cells, any more or less N than a stoichiometric face has was priced at whichever end of the semiconductor's range of chemical potentials favours it least"], "electron_barrier_eV": 0.95, "hole_barrier_eV": 2.2, "hse06_band_gap_eV": 3.15, "interface_energy_J_per_m2": 1.49, "interface_energy_with_no_reservoir_J_per_m2": 1.49, "values_are": "means over the cells", "cells_without_a_result": 0, "barrier_standard_error_eV": 0.19, "barrier_standard_error_is": "from the 0.27 eV by which such a contact's cells usually scatter", "chemical_potentials_against_the_elements_eV": {"Ga": -0.65, "N": -0.65, "Ta": -1.54, "Pt": -0.51}, "cells": [{"contact_face": "(100)", "contact_strains_percent": [2.6, -6.7], "area_angstrom2": 49.7, "formula": "Ga48N48Pt36Ta12", "electron_barrier_eV": 1.06, "hole_barrier_eV": 2.09, "interface_energy_J_per_m2": 1.5, "k_mesh": [6, 4, 1], "largest_force_eV_per_angstrom": 0.065, "relaxation_settled": true, "thickest_mixed_layer_angstrom": 0.0, "contact_atoms": 48, "contact_atoms_over_3.6_angstrom_from_the_semiconductors": 32, "structure_from_the_learned_potential": {"lattice_angstrom": [[0.0, 5.194, 0.0], [-9.565, 0.0, 0.0], [-0.158, 0.015, 37.35]], "species": ["Pt", "Ta", "Pt", "Pt", "Pt", "Pt", "Pt", "Pt", "Pt", "Ta", "Pt", "Ta", "Ga", "N", "Ga", "N", "N", "Ga", "Ga", "Ga", "N", "N", "N", "Ga", "N", "N", "Ga", "Ga", "Ga", "N", "N", "Ga", "N", "N", "Ga", "Ga", "Ga", "N", "Ga", "N", "Ga", "N", "Ga", "N", "Ga", "N", "Ga", "N", "Ga", "N", "Ga", "N", "Ga", "N", "Ga", "N", "Ga", "N", "Ga", "N", "Ga", "N", "Ga", "N", "Ga", "N", "Ga", "N", "Ga", "N", "Ga", "N", "Ga", "N", "Ga", "N", "Ga", "N", "Ga", "N", "Ga", "N", "Ga", "N", "Ga", "Ga", "N", "N", "Ga", "N", "N", "Ga", "Ga", "Ga", "N", "N", "Ga", "N", "N", "N", "Ga", "Ga", "Ga", "N", "N", "Ga", "N", "Ga", "Ta", "Pt", "Ta", "Pt", "Pt", "Pt", "Pt", "Pt", "Pt", "Pt", "Ta", "Pt", "Pt", "Pt", "Ta", "Pt", "Pt", "Ta", "Pt", "Pt", "Ta", "Pt", "Pt", "Pt", "Pt", "Pt", "Pt", "Ta", "Pt", "Pt", "Ta", "Pt", "Pt", "Ta", "Pt", "Pt"], "cartesian_positions_angstrom": [[-9.098, 3.098, -14.843], [-9.134, 0.509, -14.834], [-6.643, 1.818, -14.428], [-6.636, 4.386, -14.409], [-4.005, 1.816, -13.156], [-4.011, 4.415, -13.136], [-1.647, 0.524, -12.7], [-8.746, 4.407, -12.501], [-8.717, 1.795, -12.453], [-1.588, 3.094, -12.277], [-6.164, 0.55, -12.079], [-6.236, 3.123, -11.706], [-1.579, 0.098, -10.27], [-1.626, 3.219, -10.285], [-7.895, 0.069, -10.135], [-7.774, 3.242, -10.138], [-4.929, 3.229, -10.102], [-4.854, 5.231, -10.069], [-9.496, 2.606, -9.348], [-3.246, 2.596, -9.312], [-3.197, 0.636, -9.271], [-9.554, 0.648, -9.253], [-6.39, 0.641, -8.998], [-6.373, 2.554, -8.953], [-9.554, 3.23, -7.469], [-3.196, 3.226, -7.451], [0.0, 5.195, -7.4], [-3.185, 5.19, -7.397], [-6.386, 5.179, -7.216], [-6.376, 3.242, -7.205], [-1.595, 0.634, -6.482], [-1.588, 2.598, -6.506], [-4.746, 0.635, -6.416], [-8.014, 0.638, -6.407], [-8.02, 2.589, -6.407], [-4.735, 2.587, -6.402], [-4.771, -0.002, -4.575], [-4.772, 3.24, -4.588], [-1.594, 0.003, -4.618], [-1.593, 3.232, -4.65], [-7.983, -0.002, -4.573], [-7.983, 3.241, -4.59], [-6.377, 2.599, -3.682], [-6.377, 0.642, -3.682], [-3.188, 2.599, -3.682], [-3.188, 0.642, -3.682], [0.0, 2.599, -3.682], [0.0, 0.642, -3.682], [-3.188, 0.002, -1.841], [-3.188, 3.239, -1.841], [0.0, 0.002, -1.841], [0.0, 3.239, -1.841], [-6.377, 0.002, -1.841], [-6.377, 3.239, -1.841], [-4.783, 2.599, -0.92], [-4.783, 0.642, -0.92], [-1.594, 2.599, -0.92], [-1.594, 0.642, -0.92], [-7.971, 2.599, -0.92], [-7.971, 0.642, -0.92], [-1.594, 0.002, 0.92], [-1.594, 3.239, 0.92], [-7.971, 0.002, 0.92], [-7.971, 3.239, 0.92], [-4.783, 0.002, 0.92], [-4.783, 3.239, 0.92], [-3.188, 2.599, 1.841], [-3.188, 0.642, 1.841], [0.0, 2.599, 1.841], [0.0, 0.642, 1.841], [-6.377, 2.599, 1.841], [-6.377, 0.642, 1.841], [0.0, 0.002, 3.682], [0.0, 3.239, 3.682], [-6.377, 0.002, 3.682], [-6.377, 3.239, 3.682], [-3.188, 0.002, 3.682], [-3.188, 3.239, 3.682], [-1.594, 2.603, 4.618], [-1.596, 0.637, 4.649], [-7.982, 2.597, 4.576], [-7.983, 0.646, 4.588], [-4.77, 2.597, 4.573], [-4.771, 0.646, 4.59], [-8.018, 5.19, 6.401], [-4.734, 5.192, 6.406], [-4.74, 3.242, 6.407], [-8.007, 3.238, 6.416], [-1.6, 5.202, 6.505], [-1.594, 3.239, 6.482], [-6.378, 0.653, 7.204], [-6.367, 2.591, 7.217], [-0.003, 2.602, 7.396], [-3.188, 2.607, 7.401], [-9.559, 0.638, 7.449], [-3.201, 0.642, 7.469], [-6.381, 5.164, 8.953], [-6.361, 3.252, 8.998], [-3.199, 3.257, 9.254], [-9.557, 3.247, 9.269], [-9.506, 5.206, 9.31], [-3.258, 5.216, 9.348], [-7.9, 2.65, 10.066], [-7.825, 0.65, 10.1], [-4.984, 0.658, 10.139], [-4.856, 2.682, 10.137], [-1.561, 0.634, 10.284], [-1.608, 2.711, 10.271], [-6.513, 0.547, 11.701], [-6.593, 3.17, 12.079], [-1.603, 0.508, 12.274], [-4.028, 4.405, 12.462], [-4.005, 1.824, 12.502], [-1.536, 3.131, 12.703], [-8.737, 1.835, 13.144], [-8.749, 4.429, 13.163], [-6.117, 1.807, 14.411], [-6.106, 4.432, 14.432], [-3.618, 3.122, 14.838], [-3.658, 0.517, 14.847], [-1.163, 4.418, 15.194], [-1.16, 1.813, 15.185], [-8.245, 3.119, 15.622], [-8.254, 0.523, 15.645], [-5.638, 3.117, 16.795], [-5.606, 0.525, 16.838], [-3.11, 1.818, 17.259], [-3.111, 4.417, 17.265], [-0.651, 0.52, 17.637], [-0.657, 3.117, 17.639], [-7.778, 4.416, 18.082], [-7.777, 1.821, 18.084], [-5.131, 4.418, 19.27], [-5.132, 1.82, 19.273], [-2.691, 0.522, 19.712], [-2.693, 3.119, 19.716], [-0.234, 4.414, 20.093], [-0.234, 1.819, 20.087], [-7.306, 3.119, 20.516], [-7.275, 0.519, 20.558], [-4.658, 3.122, 21.71], [-4.669, 0.523, 21.734], [-2.184, 1.82, 22.157], [-2.184, 4.409, 22.169]]}, "structure_relaxed_in_r2scan": {"lattice_angstrom": [[0.0, 5.194, 0.0], [-9.565, 0.0, 0.0], [-0.107, -0.017, 37.271]], "species": ["Pt", "Ta", "Pt", "Pt", "Pt", "Pt", "Pt", "Pt", "Pt", "Ta", "Pt", "Ta", "Ga", "N", "Ga", "N", "N", "Ga", "Ga", "Ga", "N", "N", "N", "Ga", "N", "N", "Ga", "Ga", "Ga", "N", "N", "Ga", "N", "N", "Ga", "Ga", "Ga", "N", "Ga", "N", "Ga", "N", "Ga", "N", "Ga", "N", "Ga", "N", "Ga", "N", "Ga", "N", "Ga", "N", "Ga", "N", "Ga", "N", "Ga", "N", "Ga", "N", "Ga", "N", "Ga", "N", "Ga", "N", "Ga", "N", "Ga", "N", "Ga", "N", "Ga", "N", "Ga", "N", "Ga", "N", "Ga", "N", "Ga", "N", "Ga", "Ga", "N", "N", "Ga", "N", "N", "Ga", "Ga", "Ga", "N", "N", "Ga", "N", "N", "N", "Ga", "Ga", "Ga", "N", "N", "Ga", "N", "Ga", "Ta", "Pt", "Ta", "Pt", "Pt", "Pt", "Pt", "Pt", "Pt", "Pt", "Ta", "Pt", "Pt", "Pt", "Ta", "Pt", "Pt", "Ta", "Pt", "Pt", "Ta", "Pt", "Pt", "Pt", "Pt", "Pt", "Pt", "Ta", "Pt", "Pt", "Ta", "Pt", "Pt", "Ta", "Pt", "Pt"], "cartesian_positions_angstrom": [[-9.06, 3.152, -14.816], [-9.157, 0.567, -14.759], [-6.609, 1.876, -14.401], [-6.609, 4.448, -14.405], [-3.967, 1.857, -13.154], [-3.961, 4.466, -13.141], [-1.633, 0.574, -12.656], [-8.689, 4.454, -12.465], [-8.643, 1.847, -12.403], [-1.521, 3.14, -12.32], [-6.095, 0.576, -12.064], [-6.112, 3.154, -11.801], [-1.566, 0.09, -10.243], [-1.611, 3.246, -10.293], [-7.877, 0.066, -10.13], [-7.809, 3.273, -10.105], [-4.905, 3.248, -10.081], [-4.842, 5.237, -10.049], [-9.498, 2.614, -9.337], [-3.228, 2.609, -9.323], [-3.182, 0.651, -9.257], [-9.546, 0.659, -9.238], [-6.386, 0.661, -8.992], [-6.379, 2.574, -8.994], [-9.56, 3.239, -7.446], [-3.19, 3.236, -7.442], [0.003, 5.201, -7.397], [-3.181, 5.197, -7.396], [-6.386, 5.188, -7.225], [-6.377, 3.251, -7.217], [-1.593, 0.644, -6.47], [-1.59, 2.604, -6.502], [-4.743, 0.642, -6.412], [-8.012, 0.646, -6.398], [-8.013, 2.595, -6.416], [-4.741, 2.594, -6.418], [-4.771, -0.0, -4.583], [-4.772, 3.242, -4.586], [-1.594, 0.004, -4.62], [-1.594, 3.235, -4.636], [-7.983, -0.001, -4.578], [-7.982, 3.242, -4.584], [-6.377, 2.599, -3.682], [-6.377, 0.642, -3.682], [-3.188, 2.599, -3.682], [-3.188, 0.642, -3.682], [0.0, 2.599, -3.682], [0.0, 0.642, -3.682], [-3.188, 0.002, -1.841], [-3.188, 3.239, -1.841], [0.0, 0.002, -1.841], [0.0, 3.239, -1.841], [-6.377, 0.002, -1.841], [-6.377, 3.239, -1.841], [-4.783, 2.599, -0.92], [-4.783, 0.642, -0.92], [-1.594, 2.599, -0.92], [-1.594, 0.642, -0.92], [-7.971, 2.599, -0.92], [-7.971, 0.642, -0.92], [-1.594, 0.002, 0.92], [-1.594, 3.239, 0.92], [-7.971, 0.002, 0.92], [-7.971, 3.239, 0.92], [-4.783, 0.002, 0.92], [-4.783, 3.239, 0.92], [-3.188, 2.599, 1.841], [-3.188, 0.642, 1.841], [0.0, 2.599, 1.841], [0.0, 0.642, 1.841], [-6.377, 2.599, 1.841], [-6.377, 0.642, 1.841], [0.0, 0.002, 3.682], [0.0, 3.239, 3.682], [-6.377, 0.002, 3.682], [-6.377, 3.239, 3.682], [-3.188, 0.002, 3.682], [-3.188, 3.239, 3.682], [-1.595, 2.6, 4.619], [-1.594, 0.637, 4.636], [-7.983, 2.596, 4.584], [-7.982, 0.644, 4.587], [-4.771, 2.595, 4.578], [-4.772, 0.644, 4.585], [-8.013, 5.189, 6.418], [-4.741, 5.19, 6.416], [-4.743, 3.241, 6.398], [-8.011, 3.238, 6.412], [-1.598, 5.198, 6.5], [-1.596, 3.238, 6.469], [-6.377, 0.652, 7.219], [-6.368, 2.589, 7.226], [-0.009, 2.598, 7.395], [-3.192, 2.602, 7.396], [-9.566, 0.636, 7.441], [-3.193, 0.64, 7.443], [-6.372, 5.169, 8.997], [-6.367, 3.256, 8.994], [-3.208, 3.252, 9.236], [-9.574, 3.244, 9.257], [-9.528, 5.201, 9.322], [-3.254, 5.206, 9.332], [-7.913, 2.636, 10.046], [-7.852, 0.646, 10.08], [-4.938, 0.675, 10.098], [-4.876, 2.659, 10.13], [-1.58, 0.643, 10.292], [-1.624, 2.682, 10.242], [-6.667, 0.547, 11.809], [-6.675, 3.164, 12.068], [-1.681, 0.533, 12.318], [-4.129, 4.433, 12.4], [-4.082, 1.845, 12.466], [-1.573, 3.161, 12.657], [-8.81, 1.858, 13.146], [-8.806, 4.443, 13.156], [-6.164, 1.837, 14.407], [-6.162, 4.458, 14.407], [-3.616, 3.15, 14.758], [-3.713, 0.54, 14.818], [-1.205, 4.446, 15.156], [-1.199, 1.848, 15.158], [-8.24, 3.151, 15.623], [-8.308, 0.553, 15.608], [-5.662, 3.149, 16.745], [-5.619, 0.552, 16.809], [-3.12, 1.847, 17.206], [-3.118, 4.448, 17.221], [-0.679, 0.553, 17.591], [-0.642, 3.152, 17.602], [-7.783, 4.449, 18.052], [-7.781, 1.85, 18.05], [-5.101, 4.446, 19.225], [-5.098, 1.851, 19.222], [-2.675, 0.554, 19.671], [-2.637, 3.149, 19.682], [-0.196, 4.443, 20.068], [-0.198, 1.85, 20.052], [-7.261, 3.148, 20.465], [-7.22, 0.552, 20.53], [-4.573, 3.148, 21.666], [-4.641, 0.552, 21.654], [-2.11, 1.846, 22.118], [-2.117, 4.443, 22.113]]}}, {"contact_face": "(001)", "contact_strains_percent": [-2.2, -6.7], "area_angstrom2": 49.7, "formula": "Ga48N48Pt36Ta12", "electron_barrier_eV": 0.84, "hole_barrier_eV": 2.32, "interface_energy_J_per_m2": 1.47, "k_mesh": [6, 4, 1], "largest_force_eV_per_angstrom": 0.114, "relaxation_settled": true, "thickest_mixed_layer_angstrom": 0.0, "contact_atoms": 48, "contact_atoms_over_3.6_angstrom_from_the_semiconductors": 32, "structure_from_the_learned_potential": {"lattice_angstrom": [[0.0, 5.194, 0.0], [-9.565, 0.0, 0.0], [3.334, 0.009, 36.868]], "species": ["Ta", "Pt", "Ta", "Pt", "Pt", "Pt", "Pt", "Pt", "Pt", "Pt", "Pt", "Pt", "Pt", "Pt", "Ta", "Ta", "Ga", "Ga", "Ga", "N", "N", "N", "Ga", "Ga", "N", "N", "N", "Ga", "N", "N", "Ga", "Ga", "Ga", "N", "N", "Ga", "N", "N", "Ga", "Ga", "Ga", "N", "Ga", "N", "Ga", "N", "Ga", "N", "Ga", "N", "Ga", "N", "Ga", "N", "Ga", "N", "Ga", "N", "Ga", "N", "Ga", "N", "Ga", "N", "Ga", "N", "Ga", "N", "Ga", "N", "Ga", "N", "Ga", "N", "Ga", "N", "Ga", "N", "Ga", "N", "Ga", "N", "Ga", "N", "Ga", "N", "Ga", "N", "Ga", "Ga", "N", "N", "Ga", "N", "N", "Ga", "Ga", "Ga", "N", "N", "Ga", "N", "N", "N", "Ga", "Ga", "N", "N", "N", "Ga", "Ga", "Ga", "Ta", "Ta", "Pt", "Pt", "Pt", "Pt", "Pt", "Pt", "Pt", "Pt", "Pt", "Pt", "Pt", "Ta", "Pt", "Ta", "Pt", "Pt", "Pt", "Pt", "Pt", "Pt", "Ta", "Ta", "Ta", "Ta", "Pt", "Pt", "Pt", "Pt", "Pt", "Pt"], "cartesian_positions_angstrom": [[-1.697, 0.528, -14.947], [-1.684, 3.125, -14.954], [-6.495, 0.53, -14.887], [-6.475, 3.122, -14.894], [-4.079, 4.411, -14.905], [-4.079, 1.831, -14.902], [-8.877, 4.412, -14.847], [-8.883, 1.83, -14.823], [-2.398, 4.419, -12.634], [-2.374, 1.822, -12.633], [-7.197, 4.413, -12.588], [-7.206, 1.816, -12.56], [-4.797, 0.54, -12.57], [-0.044, 0.523, -12.342], [-4.822, 3.11, -12.157], [-0.069, 3.113, -11.71], [-1.551, 0.061, -10.194], [-8.015, 5.248, -10.188], [-4.8, 0.103, -10.172], [-4.779, 3.232, -10.177], [-8.167, 3.228, -10.132], [-1.41, 3.23, -10.094], [-6.466, 2.602, -9.304], [-3.112, 2.604, -9.29], [-3.162, 0.648, -9.24], [-6.414, 0.647, -9.221], [-9.564, 0.629, -9.097], [-9.559, 2.54, -8.952], [-6.396, 3.23, -7.439], [-3.173, 3.232, -7.433], [-3.18, 5.193, -7.385], [-6.388, 5.192, -7.378], [0.001, 5.179, -7.281], [-9.563, 3.24, -7.213], [-4.783, 0.634, -6.478], [-4.785, 2.598, -6.498], [-1.614, 0.636, -6.425], [-7.954, 0.637, -6.42], [-1.634, 2.588, -6.398], [-7.93, 2.588, -6.396], [-4.782, 0.003, -4.614], [-4.784, 3.232, -4.644], [-1.6, -0.0, -4.581], [-1.604, 3.241, -4.587], [-7.965, -0.001, -4.579], [-7.962, 3.241, -4.586], [-6.377, 2.599, -3.682], [-6.377, 0.642, -3.682], [-3.188, 2.599, -3.682], [-3.188, 0.642, -3.682], [0.0, 2.599, -3.682], [0.0, 0.642, -3.682], [-3.188, 0.002, -1.841], [-3.188, 3.239, -1.841], [0.0, 0.002, -1.841], [0.0, 3.239, -1.841], [-6.377, 0.002, -1.841], [-6.377, 3.239, -1.841], [-4.783, 2.599, -0.92], [-4.783, 0.642, -0.92], [-1.594, 2.599, -0.92], [-1.594, 0.642, -0.92], [-7.971, 2.599, -0.92], [-7.971, 0.642, -0.92], [-1.594, 0.002, 0.92], [-1.594, 3.239, 0.92], [-7.971, 0.002, 0.92], [-7.971, 3.239, 0.92], [-4.783, 0.002, 0.92], [-4.783, 3.239, 0.92], [-3.188, 2.599, 1.841], [-3.188, 0.642, 1.841], [0.0, 2.599, 1.841], [0.0, 0.642, 1.841], [-6.377, 2.599, 1.841], [-6.377, 0.642, 1.841], [0.0, 0.002, 3.682], [0.0, 3.239, 3.682], [-6.377, 0.002, 3.682], [-6.377, 3.239, 3.682], [-3.188, 0.002, 3.682], [-3.188, 3.239, 3.682], [-1.594, 2.602, 4.615], [-1.594, 0.638, 4.644], [-7.976, 2.598, 4.579], [-7.981, 0.647, 4.585], [-4.776, 2.599, 4.582], [-4.774, 0.647, 4.586], [-8.012, 5.191, 6.396], [-4.743, 5.192, 6.398], [-7.988, 3.24, 6.419], [-4.763, 3.241, 6.424], [-1.592, 5.202, 6.498], [-1.594, 3.238, 6.478], [-6.38, 0.652, 7.212], [-6.377, 2.591, 7.282], [-9.553, 2.605, 7.378], [-3.197, 2.606, 7.386], [-3.204, 0.643, 7.432], [-9.546, 0.643, 7.438], [-6.385, 5.15, 8.953], [-6.378, 3.239, 9.096], [-9.527, 3.258, 9.221], [-3.214, 3.258, 9.24], [-3.264, 5.214, 9.29], [-9.475, 5.212, 9.303], [-4.97, 0.647, 10.093], [-7.777, 0.648, 10.133], [-1.596, 0.651, 10.176], [-1.575, 2.715, 10.17], [-7.926, 2.668, 10.188], [-4.825, 2.674, 10.196], [-6.299, 0.533, 11.708], [-1.553, 0.528, 12.155], [-6.33, 3.142, 12.344], [-1.578, 3.155, 12.569], [-8.733, 4.431, 12.564], [-8.742, 1.834, 12.588], [-3.996, 4.438, 12.639], [-3.975, 1.84, 12.636], [-7.057, 4.441, 14.829], [-7.06, 1.828, 14.843], [-2.294, 1.828, 14.904], [-2.296, 4.44, 14.906], [-9.466, 0.538, 14.892], [-9.445, 3.14, 14.888], [-4.693, 0.541, 14.954], [-4.68, 3.137, 14.953], [-0.752, 1.833, 17.23], [-5.54, 1.833, 17.26], [-0.752, 4.435, 17.234], [-5.54, 4.435, 17.261], [-3.17, 3.136, 17.285], [-7.946, 3.137, 17.219], [-3.164, 0.54, 17.302], [-7.935, 0.54, 17.241], [-9.438, 3.136, 19.57], [-4.668, 3.135, 19.632], [-9.433, 0.539, 19.584], [-4.657, 0.54, 19.65], [-2.285, 4.43, 19.637], [-7.063, 4.429, 19.609], [-2.283, 1.838, 19.634], [-7.061, 1.837, 19.611]]}, "structure_relaxed_in_r2scan": {"lattice_angstrom": [[0.0, 5.194, 0.0], [-9.565, 0.0, 0.0], [3.366, -0.015, 36.866]], "species": ["Ta", "Pt", "Ta", "Pt", "Pt", "Pt", "Pt", "Pt", "Pt", "Pt", "Pt", "Pt", "Pt", "Pt", "Ta", "Ta", "Ga", "Ga", "Ga", "N", "N", "N", "Ga", "Ga", "N", "N", "N", "Ga", "N", "N", "Ga", "Ga", "Ga", "N", "N", "Ga", "N", "N", "Ga", "Ga", "Ga", "N", "Ga", "N", "Ga", "N", "Ga", "N", "Ga", "N", "Ga", "N", "Ga", "N", "Ga", "N", "Ga", "N", "Ga", "N", "Ga", "N", "Ga", "N", "Ga", "N", "Ga", "N", "Ga", "N", "Ga", "N", "Ga", "N", "Ga", "N", "Ga", "N", "Ga", "N", "Ga", "N", "Ga", "N", "Ga", "N", "Ga", "N", "Ga", "Ga", "N", "N", "Ga", "N", "N", "Ga", "Ga", "Ga", "N", "N", "Ga", "N", "N", "N", "Ga", "Ga", "N", "N", "N", "Ga", "Ga", "Ga", "Ta", "Ta", "Pt", "Pt", "Pt", "Pt", "Pt", "Pt", "Pt", "Pt", "Pt", "Pt", "Pt", "Ta", "Pt", "Ta", "Pt", "Pt", "Pt", "Pt", "Pt", "Pt", "Ta", "Ta", "Ta", "Ta", "Pt", "Pt", "Pt", "Pt", "Pt", "Pt"], "cartesian_positions_angstrom": [[-1.683, 0.572, -14.958], [-1.704, 3.175, -14.976], [-6.498, 0.576, -14.861], [-6.484, 3.166, -14.872], [-4.093, 4.455, -14.875], [-4.09, 1.881, -14.86], [-8.888, 4.454, -14.832], [-8.904, 1.881, -14.759], [-2.419, 4.462, -12.656], [-2.37, 1.858, -12.659], [-7.206, 4.456, -12.567], [-7.216, 1.852, -12.525], [-4.782, 0.582, -12.516], [-0.068, 0.545, -12.268], [-4.865, 3.145, -12.2], [-0.078, 3.126, -11.79], [-1.54, 0.035, -10.184], [-8.023, 5.23, -10.178], [-4.803, 0.083, -10.142], [-4.775, 3.244, -10.19], [-8.158, 3.233, -10.124], [-1.416, 3.235, -10.091], [-6.461, 2.597, -9.309], [-3.111, 2.601, -9.302], [-3.156, 0.646, -9.241], [-6.418, 0.645, -9.211], [-9.563, 0.629, -9.087], [-9.562, 2.54, -8.98], [-6.391, 3.23, -7.434], [-3.174, 3.231, -7.432], [-3.176, 5.192, -7.389], [-6.39, 5.19, -7.375], [0.002, 5.175, -7.284], [-9.562, 3.236, -7.222], [-4.78, 0.634, -6.475], [-4.783, 2.596, -6.502], [-1.612, 0.636, -6.42], [-7.954, 0.636, -6.412], [-1.629, 2.587, -6.408], [-7.933, 2.586, -6.406], [-4.782, 0.002, -4.618], [-4.783, 3.232, -4.641], [-1.601, -0.002, -4.585], [-1.604, 3.24, -4.586], [-7.965, -0.003, -4.581], [-7.961, 3.24, -4.584], [-6.377, 2.599, -3.682], [-6.377, 0.642, -3.682], [-3.188, 2.599, -3.682], [-3.188, 0.642, -3.682], [0.0, 2.599, -3.682], [0.0, 0.642, -3.682], [-3.188, 0.002, -1.841], [-3.188, 3.239, -1.841], [0.0, 0.002, -1.841], [0.0, 3.239, -1.841], [-6.377, 0.002, -1.841], [-6.377, 3.239, -1.841], [-4.783, 2.599, -0.92], [-4.783, 0.642, -0.92], [-1.594, 2.599, -0.92], [-1.594, 0.642, -0.92], [-7.971, 2.599, -0.92], [-7.971, 0.642, -0.92], [-1.594, 0.002, 0.92], [-1.594, 3.239, 0.92], [-7.971, 0.002, 0.92], [-7.971, 3.239, 0.92], [-4.783, 0.002, 0.92], [-4.783, 3.239, 0.92], [-3.188, 2.599, 1.841], [-3.188, 0.642, 1.841], [0.0, 2.599, 1.841], [0.0, 0.642, 1.841], [-6.377, 2.599, 1.841], [-6.377, 0.642, 1.841], [0.0, 0.002, 3.682], [0.0, 3.239, 3.682], [-6.377, 0.002, 3.682], [-6.377, 3.239, 3.682], [-3.188, 0.002, 3.682], [-3.188, 3.239, 3.682], [-1.595, 2.6, 4.618], [-1.594, 0.636, 4.64], [-7.977, 2.595, 4.581], [-7.981, 0.644, 4.584], [-4.776, 2.596, 4.585], [-4.773, 0.644, 4.585], [-8.009, 5.184, 6.405], [-4.748, 5.186, 6.408], [-7.989, 3.235, 6.412], [-4.764, 3.235, 6.42], [-1.594, 5.195, 6.501], [-1.598, 3.233, 6.475], [-6.381, 0.642, 7.221], [-6.38, 2.581, 7.284], [-9.553, 2.595, 7.375], [-3.202, 2.596, 7.389], [-3.204, 0.635, 7.431], [-9.551, 0.635, 7.434], [-6.382, 5.14, 8.979], [-6.38, 3.229, 9.086], [-9.525, 3.246, 9.211], [-3.221, 3.246, 9.24], [-3.267, 5.202, 9.301], [-9.482, 5.197, 9.309], [-4.962, 0.642, 10.091], [-7.785, 0.64, 10.124], [-1.603, 0.65, 10.19], [-1.575, 2.683, 10.142], [-7.921, 2.637, 10.178], [-4.838, 2.636, 10.184], [-6.3, 0.531, 11.789], [-1.514, 0.548, 12.199], [-6.312, 3.145, 12.268], [-1.598, 3.179, 12.516], [-8.728, 4.449, 12.527], [-8.74, 1.859, 12.566], [-4.009, 4.454, 12.66], [-3.963, 1.864, 12.656], [-7.044, 4.473, 14.767], [-7.058, 1.852, 14.828], [-2.288, 1.853, 14.873], [-2.292, 4.473, 14.862], [-9.462, 0.564, 14.872], [-9.448, 3.167, 14.862], [-4.677, 0.573, 14.976], [-4.698, 3.164, 14.958], [-0.754, 1.863, 17.201], [-5.537, 1.864, 17.258], [-0.758, 4.462, 17.205], [-5.542, 4.458, 17.249], [-3.177, 3.165, 17.273], [-7.956, 3.166, 17.195], [-3.157, 0.566, 17.324], [-7.935, 0.566, 17.246], [-9.424, 3.16, 19.543], [-4.646, 3.159, 19.62], [-9.404, 0.565, 19.594], [-4.625, 0.566, 19.672], [-2.262, 4.456, 19.665], [-7.044, 4.456, 19.608], [-2.257, 1.861, 19.661], [-7.038, 1.857, 19.619]]}}], "run_times": ["structure search with the learned potential PET-MAD, 3 runs (144 atoms): 895 to 1,056 s each on 16 vCPUs (AMD EPYC).", "r²SCAN relaxation in our DFT code, 2 runs (144 atoms): 310 to 542 s each on 16 vCPUs (AMD EPYC).", "r²SCAN single point in our DFT code (144 atoms): 1,279 s on 16 vCPUs (AMD EPYC).", "r²SCAN single point in our DFT code (144 atoms): 347 s on 16 vCPUs (AMD EPYC)."]}